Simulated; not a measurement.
{"formula": "Sc2HfPt2", "space_group": "P4/mbm", "property": "Bader charges", "method": {"name": "r²SCAN, with Bader's analysis of the density", "program": "our DFT code", "known_error": "In our tests on over 100 crystals, our DFT code's and VASP's mean charges of an element differed by 0.01 e in the median, and by about 0.3 e at most, in perchlorates, where our DFT code's match a calculation with all the electrons."}, "notes": ["A Bader charge is not an oxidation state: in a salt it's usually smaller, and in an alloy it also counts how the atoms share the space.", "Our own script averages the atoms' charges, and gives any maximum of the density on a bond between two like atoms of a non-metal or metalloid to those atoms.", "Electrons between the atoms, as in an electride, count as an atom's unless the density has a maximum there.", "The values leave out spin–orbit coupling."], "values": {"mean_charges_e": {"Sc": 1.63, "Hf": 0.99, "Pt": -2.12}, "mean_basin_volumes_Å3": {"Sc": 10.9, "Hf": 19.8, "Pt": 28.1}}, "structure": {"cell": {"a": 7.208, "c": 3.761}, "sites": [["Sc", "4g", 0.1632, 0.6632, 0], ["Hf", "2b", 0, 0, 0.5], ["Pt", "4h", 0.361, 0.861, 0.5]], "relaxed_in": "r²SCAN", "starting_structure": "a calculated one from the Alexandria database"}, "ground_state": {"method": "r²SCAN", "program": "our DFT code", "energy_above_hull_meV_per_atom": 117, "magnetic_order": "none"}, "run_times": {"this_property": ["Our DFT code, r²SCAN single point with Bader charges (10 atoms, 448 k-points): 40 s on 4 vCPUs (Intel Xeon)."]}}